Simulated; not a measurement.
{"formula": "Y3Mg3IrPd2", "space_group": "P-62m", "property": "plasma frequency and Fermi velocity", "method": {"name": "r²SCAN", "program": "The DFT code and BoltzTraP2 26.3.1", "known_error": "In our tests on 28 metals, its plasma frequencies missed the measured ones by 13% in the median and were mostly too high, most of all in the magnets Fe and FeSn, at 1.7 and 2.6 times the measured."}, "notes": ["BoltzTraP2 interpolated the bands from 252 irreducible k-points. The sums over the Fermi surface are at 300 K, without spin–orbit coupling. The plasma frequency is Drude's, unscreened. All electrons are taken to have one mean free path λ, which isn't calculated. Correlations that make electrons heavier are left out."], "structure": {"cell": {"a": 7.324, "c": 4.136}, "sites": [["Y", "3f", 0.4032, 0, 0], ["Mg", "3g", 0.7597, 0, 0.5], ["Ir", "1a", 0, 0, 0], ["Pd", "2d", "1/3", "2/3", 0.5]], "relaxed_in": "r²SCAN", "starting_structure": "a calculated one from the Open Quantum Materials Database"}, "values": {"plasma_frequency_eV": 3.03, "rms_fermi_velocity_1e5_m_per_s": 3.61, "resistivity_times_mean_free_path_1e-16_ohm_m2": 20.8, "lowest_plasma_frequency_eV": 2.52, "highest_plasma_frequency_eV": 3.86, "resistivity_times_mean_free_path_along_best_axis_1e-16_ohm_m2": 11.7, "resistivity_times_mean_free_path_along_worst_axis_1e-16_ohm_m2": 34.3}, "ground_state": {"method": "r²SCAN", "program": "dft", "energy_above_hull_meV_per_atom": 10, "magnetic_order": "none"}, "notes_on_the_results": {"notes": ["The plasma frequency is 2.52 eV in the ab plane and 3.86 along c, with a root mean square of 3.03. On their own k-mesh, these sums have 0.58 states per eV and atom at the Fermi level.", "The resistivity times λ is 34.3 × 10⁻¹⁶ Ω m² in the ab plane and 11.7 along c, with a harmonic mean of 20.8."]}, "run_times": {"this_property": ["r²SCAN single point with band energies, 2 runs (9 atoms, 270 k-points): 24 s (bands at 48 k-points) and 32 s (bands at 108 k-points) on 4 vCPUs (AMD EPYC).", "r²SCAN single point with band energies, 3 runs (9 atoms, 270 k-points): from 17 s (bands at 252 k-points) to 29 s (bands at 320 k-points) on 16 vCPUs (AMD EPYC), summing to 73 s.", "BoltzTraP2, band interpolation and Boltzmann transport, 3 runs (9 atoms, 6 bands): from 4 s (108 irreducible k-points) to 5 s (252 irreducible k-points) on 4 vCPUs (Intel Xeon), summing to 14 s.", "Together these used 24 vCPU-minutes."]}}